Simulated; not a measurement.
{"formula": "Nb2As", "space_group": "Pnma", "property": "plasma frequency and Fermi velocity", "method": {"name": "r²SCAN", "program": "The DFT code and BoltzTraP2 26.3.1", "known_error": "In our tests on 28 metals, its plasma frequencies missed the measured ones by 13% in the median and were mostly too high, most of all in the magnets Fe and FeSn, at 1.7 and 2.6 times the measured."}, "notes": ["BoltzTraP2 interpolated the bands from 450 irreducible k-points. The sums over the Fermi surface are at 300 K, without spin–orbit coupling. The plasma frequency is Drude's, unscreened. All electrons are taken to have one mean free path λ, which isn't calculated. Correlations that make electrons heavier are left out."], "values": {"plasma_frequency_eV": 3.8, "rms_fermi_velocity_1e5_m_per_s": 4.28, "resistivity_times_mean_free_path_1e-16_ohm_m2": 16.2, "lowest_plasma_frequency_eV": 3.43, "highest_plasma_frequency_eV": 4.34, "resistivity_times_mean_free_path_along_best_axis_1e-16_ohm_m2": 13.5, "resistivity_times_mean_free_path_along_worst_axis_1e-16_ohm_m2": 18.1}, "structure": {"cell": {"a": 6.867, "b": 3.522, "c": 8.445}, "sites": [["Nb", "4c", 0.0383, 0.25, 0.1632], ["Nb", "4c", 0.1433, 0.25, 0.5593], ["As", "4c", 0.2562, 0.25, 0.8531]], "relaxed_in": "r²SCAN", "starting_structure": "a calculated one from the Open Quantum Materials Database"}, "ground_state": {"method": "r²SCAN", "program": "dft", "energy_above_hull_meV_per_atom": 55, "magnetic_order": "none"}, "notes_on_the_results": {"notes": ["The plasma frequency is 4.34 eV along a, 3.57 along c and 3.43 along b, with a root mean square of 3.80. On their own k-mesh, these sums have 0.51 states per eV and atom at the Fermi level.", "The resistivity times λ is 13.5 × 10⁻¹⁶ Ω m² along a, 18.0 along c and 18.1 along b, with a harmonic mean of 16.2.", "The remaining notes are on the crystal's structure and ground state.", "The crystal lies 55 meV per atom above another structure of this formula, one built by analogy in space group Pnnm.", "Another structure of this formula, one from the Materials Project in space group Pmma, lies 50 meV per atom below the crystal."]}, "run_times": {"this_property": ["r²SCAN single point with band energies, 5 runs (12 atoms, 240 k-points): from 9 s (bands at 184 k-points) to 23 s (bands at 320 k-points) on 16 vCPUs, summing to 79 s.", "BoltzTraP2, band interpolation and Boltzmann transport, 3 runs (12 atoms, 7 bands): from 4 s (75 irreducible k-points) to 4 s (450 irreducible k-points) on 4 vCPUs (Intel Xeon), summing to 12 s.", "Together these used 22 vCPU-minutes."]}}